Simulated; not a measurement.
{"formula": "Rb2TlVI6", "space_group": "R-3", "property": "band gap", "method": {"name": "HSE06, without phonons or spin–orbit coupling, but for the values that name the coupling", "program": "dft", "known_error": "In our tests on 44 magnetic insulators of 3d metals, HSE06 missed the measured gap, mostly an edge of absorption, by 0.7 eV on average, and was usually too wide."}, "notes": ["Whether the gap is direct is judged in the zone of the magnetic cell, which is twice as large as the crystal's primitive cell and folds its bands.", "HSE06 can hold up moments and open a false gap in a compound that is really a metal, as many with one d electron or a mixed valence are.", "That is with the moments along c, and is only an estimate, since a magnet's band edges may be other states in the two methods.", "The remaining notes are on the crystal's structure and ground state.", "r²SCAN+U+rVV10 can choose the wrong magnetic order, or give one to a crystal that really has none."], "caution": "The crystal's structure or ground state is in some doubt; see the notes after the results.", "values": {"band_gap_eV": 1.73, "gap_type": "indirect, but nearly direct", "least_direct_gap_eV": 1.76, "band_gap_with_spin_orbit_eV": 1.64, "sizes_of_the_largest_moments_within_atomic_spheres_μB": {"V": 1.99}}, "structure": {"cell": {"a": 8.728, "c": 19.091}, "sites": [["Rb", "6c", 0, 0, 0.2515], ["Tl", "3a", 0, 0, 0], ["V", "3b", 0, 0, 0.5], ["I", "18f", 0.0448, 0.4391, 0.2494]], "relaxed_in": "r²SCAN+U+rVV10 (U = 1 eV on V)", "starting_structure": "a calculated one from the Alexandria database"}, "ground_state": {"method": "r²SCAN+U+rVV10", "program": "dft", "energy_above_hull_meV_per_atom": 43, "band_gap_eV": 0.97, "band_gap_with_spin_orbit_eV": 0.88, "magnetic_order": "antiferromagnetic", "kind_of_order_is_decided_in_this_method": false}, "notes_on_the_results": {"notes": ["The gap with spin–orbit coupling is HSE06's, less the 0.09 eV that the coupling takes from the gap in r²SCAN+U+rVV10 on this structure.", "The remaining notes are on the crystal's structure and ground state.", "The magnetic order is undecided, since the lowest states are too close to rank with confidence. The spins lie 8.1 Å or more apart and hardly couple, so they would be paramagnetic at all but the lowest temperatures."]}, "run_times": {"this_property": ["HSE06 single point with band energies (20 atoms, 12 k-points, bands at 7 k-points, spin-polarised): 4.9 min on 32 vCPUs (Intel Xeon)."]}}